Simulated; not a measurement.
{"material": "amorphous Ge₃₂Se₃₉Te₂₉", "nominal_atomic_percent": {"Ge": 32.0, "Se": 39.0, "Te": 29.0}, "how_its_cells_were_made": "A learned potential (a NEP) cooled 6 melts of about 100 atoms (starting temperature 1200 K) at 0.7 K/ps, under 0.3 GPa, and another, PET-MAD, annealed them. VASP, in r²SCAN+rVV10 without spin, then relaxed each glass's atoms and volume at 0 K. The melts were cooled under a load, which was chosen to bring six trial glasses near their measured densities. So fast a quench leaves more disorder than a real glass has, and the composition may really crystallise or unmix.", "cell": "Number 3 of 6. One cell's values scatter about the glass's.", "atoms_in_the_cell": {"Ge": 32, "Se": 39, "Te": 29}, "structure": {"method": "A learned potential's quench, last relaxed in r²SCAN+rVV10 by our DFT code.", "cubic_cell_side_angstrom": 14.702, "positions_angstrom": {"Ge": [[7.48, 14.33, 2.29], [5.88, 7.63, 6.67], [4.43, 14.18, 9.6], [8.18, 13.68, 10.66], [2.36, 10.88, 3.89], [13.25, 2.38, 11.29], [1.64, 7.69, 13.57], [8.14, 13.96, 5.72], [1.6, 0.69, 11.63], [12.35, 11.11, 5.51], [7.95, 7.44, 3.8], [4.27, 13.23, 6.22], [5.81, 0.91, 3.59], [7.88, 7.73, 0.06], [10.98, 5.15, 5.15], [8.56, 5.67, 8.01], [1.99, 8.21, 2.24], [10.38, 12.36, 8.08], [13.27, 3.23, 7.75], [0.68, 11.79, 11.43], [7.16, 2.96, 10.16], [13.3, 10.27, 8.86], [13.7, 12.86, 3.07], [7.97, 11.07, 0.53], [5.96, 3.61, 13.65], [10.6, 5.57, 1.97], [2.4, 5.53, 6.46], [13.06, 5.62, 13.24], [12.42, 1.51, 3.17], [1.1, 3.11, 5.15], [12.77, 8.87, 12.14], [8.9, 14.09, 13.62]], "Se": [[2.16, 5.86, 2.31], [0.86, 13.75, 10.07], [6.88, 13.33, 12.59], [1.72, 5.34, 8.77], [11.82, 8.75, 9.97], [8.89, 11.6, 9.78], [4.08, 14.01, 4.02], [11.88, 4.31, 11.67], [12.61, 12.56, 8.9], [6.26, 12.62, 1.17], [0.43, 8.76, 0.54], [12.77, 14.36, 1.5], [0.41, 5.41, 5.16], [3.45, 3.52, 5.63], [10.5, 6.61, 6.98], [6.79, 5.45, 6.44], [10.13, 10.79, 6.36], [9.97, 12.25, 14.65], [6.95, 9.75, 13.61], [2.76, 11.37, 6.19], [9.26, 4.36, 3.73], [7.86, 2.93, 12.4], [9.96, 14.53, 7.25], [13.58, 9.41, 6.68], [14.63, 7.09, 11.91], [0.46, 1.97, 7.14], [6.95, 9.17, 5.25], [12.25, 1.66, 9.27], [11.77, 3.04, 5.91], [0.84, 2.87, 11.03], [5.23, 4.27, 9.79], [10.0, 0.19, 11.64], [9.08, 3.5, 8.81], [0.85, 9.01, 4.14], [3.4, 0.27, 7.6], [9.18, 13.38, 3.62], [3.94, 0.92, 11.44], [0.8, 10.1, 9.75], [12.25, 6.39, 3.62]], "Te": [[12.93, 0.3, 12.88], [3.48, 7.75, 5.8], [13.93, 5.64, 8.58], [11.38, 7.52, 13.92], [0.45, 1.86, 3.01], [1.39, 12.51, 2.14], [0.74, 0.23, 14.03], [2.6, 11.55, 13.2], [13.48, 13.46, 5.6], [9.11, 9.28, 2.08], [2.76, 5.48, 14.49], [6.52, 12.36, 7.23], [5.65, 8.17, 9.2], [7.3, 4.49, 1.03], [6.87, 0.54, 8.97], [5.93, 6.81, 1.9], [13.17, 11.37, 12.79], [4.73, 11.66, 9.72], [3.43, 9.11, 12.32], [4.28, 2.69, 2.44], [11.7, 3.21, 0.95], [7.16, 1.73, 5.58], [14.2, 4.28, 0.45], [4.13, 9.72, 2.26], [4.36, 1.68, 14.61], [4.85, 5.43, 12.09], [8.2, 7.47, 9.88], [8.67, 1.29, 0.67], [12.31, 10.68, 2.98]]}}, "density": {"method": "The volume that VASP's r²SCAN+rVV10 gave after the learned potential's quench.", "known_error": "It was about 4% under the measured density in 32 chalcogenide glasses and films.", "g_per_cm3": 4.76}, "thermal_conductivity": {"method": "Calculated by the harmonic theory of Allen and Feldman, in r²SCAN+rVV10 without spin, by our plane-wave PAW DFT code. That relaxed the cell's atoms again at its volume, to 0.003 eV/Å, and found its force constants by perturbation theory, at 300 eV and Γ. They were interpolated to 4×4×4 wavevectors, with the long-ranged forces of the Born charges. A mode's diffusivity sums its couplings to the others by the heat flux, and we gave that sum's delta function a Gaussian's standard deviation of 0.36 meV, which is four spacings of the lower half of the modes. The modes have Bose–Einstein statistics, and the structure is frozen at every temperature. Anharmonicity, the long free paths of sound waves, any electrons' heat and a film's interfaces are left out.", "known_error": "It usually reads low, and it failed its check on changes. For about 35 chalcogenide glasses and films at room temperature, it gave a median of about 0.75 of the measured value, and 0.6 to 1.15 for eight in ten. Most bulk selenides read about 0.7, as did Ge₂Sb₂Te₅, the best-measured film, while one laboratory's films and two Te-rich glasses mostly read high. It followed the changes among bulk Ge–Ga–Se glasses, but among like tellurides it did worse than assuming none. Other temperatures are unchecked, and many such glasses soften or crystallise below 600 K.", "at_300_k_w_per_m_k": 0.138, "along_x_y_and_z_at_300_k_w_per_m_k": [0.121, 0.132, 0.16], "by_temperature_w_per_m_k": {"100 K": 0.126, "150 K": 0.132, "200 K": 0.135, "250 K": 0.137, "300 K": 0.138, "400 K": 0.139, "500 K": 0.139, "600 K": 0.139}}, "dielectric_response": {"method": "Perturbation theory in r²SCAN+rVV10 by our DFT code, on one shifted k-point, with the ions' part from the harmonic modes at Γ. One soft mode can dominate that part in a cell.", "known_error": "These weren't checked against measurements, and defect levels in a quenched cell's gap can inflate them. In 99 chalcogenide cells the electronic constant was a median 6% above that of a method in VASP, and the static one 9%. In this cell, the program warned that the k-points may be too few for this response.", "electronic_dielectric_constant": 9.48, "static_dielectric_constant": 15.5, "mean_born_charges_e": {"Ge": 2.29, "Se": -1.56, "Te": -0.42}}, "run_times": ["r²SCAN+rVV10 relaxation, perturbation theory with a field and Allen–Feldman sums in our DFT code (100 atoms): 1,164 s on 16 vCPUs (AMD EPYC)."]}